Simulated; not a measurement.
{"series": "The resistance that guests add to the (101) twin boundary of TiSi2 (C54)", "what_changes": "the guest", "about": "These values are gathered from the members' own records, and the series may have further members that aren't given here. A pair of members is compared in the methods that have both. The methods disagree on it if two put it in opposite orders, each by more than any stated margin, and it's otherwise too close to tell if one is within that margin. Signs are counted likewise. A percentage is null where the mean size is within the margin. Agreement between methods doesn't show that they're right.", "quantities": [{"quantity": "the added specific resistance at 1.24 guests per nm², in fΩ m²", "methods_and_checks": [{"for": ["Al in place of Si", "Al in place of Ti", "B as an interstitial", "B in place of Si", "C as an interstitial", "C in place of Si", "Cl in place of Si", "Cl in place of Ti", "Co in place of Ti", "F as an interstitial", "H as an interstitial", "N as an interstitial", "O as an interstitial", "P in place of Si", "P in place of Ti", "Ru in place of Si", "S in place of Si", "S in place of Ti", "Si in place of Ti", "Ti in place of Si"], "about": "Landauer transmission from plane-wave DFT, in r²SCAN, PBEsol and LAK (the meta-GGA of Lebeda, Aschebrock and Kümmel), across one flat, ordered boundary that r²SCAN relaxed from potentials' proposals. The resistance leaves out the perfect crystals' ballistic one. We found no usable measurement of what a known amount of an impurity adds to a boundary's resistance. On elemental metals' clean boundaries this method missed its lab check, as in earlier studies, since real polycrystals resisted up to several times as much. The guests are an ordered array, relaxed from the lowest site that a dilute search found."}, {"for": ["Co in place of Si", "Mn in place of Si", "Mn in place of Ti"], "about": "The resistance leaves out the perfect crystals' ballistic one. We found no usable measurement of what a known amount of an impurity adds to a boundary's resistance. On elemental metals' clean boundaries this method missed its lab check, as in earlier studies, since real polycrystals resisted up to several times as much. The guests are an ordered array, relaxed from the lowest site that a dilute search found."}], "members": [{"member": "Al in place of Si", "note": "The clean boundary has 0.982 fΩ m² in r²SCAN. In r²SCAN and PBEsol and LAK this cell or the clean one lacks the second, refined self-consistent run, so their difference is less sure.", "r²SCAN": -0.004, "PBEsol": -0.004, "LAK": -0.004}, {"member": "Al in place of Ti", "note": "The clean boundary has 0.982 fΩ m² in r²SCAN. In r²SCAN and PBEsol and LAK this cell or the clean one lacks the second, refined self-consistent run, so their difference is less sure.", "r²SCAN": 0.173, "PBEsol": 0.187, "LAK": 0.166}, {"member": "B as an interstitial", "note": "The clean boundary has 0.982 fΩ m² in r²SCAN. In r²SCAN the guest hardly binds to this boundary, if at all, so it wouldn't gather there. Its site lies 3.5 Å from the plane, inside a grain. In r²SCAN and PBEsol and LAK this cell or the clean one lacks the second, refined self-consistent run, so their difference is less sure.", "r²SCAN": 0.33, "PBEsol": 0.338, "LAK": 0.334}, {"member": "B in place of Si", "note": "The clean boundary has 0.982 fΩ m² in r²SCAN. In r²SCAN and PBEsol and LAK this cell or the clean one lacks the second, refined self-consistent run, so their difference is less sure.", "r²SCAN": -0.001, "PBEsol": -0.004, "LAK": -0.005}, {"member": "C as an interstitial", "note": "The clean boundary has 0.982 fΩ m² in r²SCAN. In r²SCAN and PBEsol and LAK this cell or the clean one lacks the second, refined self-consistent run, so their difference is less sure.", "r²SCAN": 0.195, "PBEsol": 0.207, "LAK": 0.191}, {"member": "C in place of Si", "note": "The clean boundary has 0.982 fΩ m² in r²SCAN. In r²SCAN and PBEsol and LAK this cell or the clean one lacks the second, refined self-consistent run, so their difference is less sure.", "r²SCAN": 0.028, "PBEsol": 0.029, "LAK": 0.034}, {"member": "Cl in place of Si", "note": "The clean boundary has 0.982 fΩ m² in r²SCAN. In r²SCAN the guest hardly binds to this boundary, if at all, so it wouldn't gather there. Its site lies 0.0 Å from the plane. In r²SCAN and PBEsol and LAK this cell or the clean one lacks the second, refined self-consistent run, so their difference is less sure.", "r²SCAN": 0.144, "PBEsol": 0.156, "LAK": 0.147}, {"member": "Cl in place of Ti", "note": "The clean boundary has 0.982 fΩ m² in r²SCAN. In r²SCAN and PBEsol and LAK this cell or the clean one lacks the second, refined self-consistent run, so their difference is less sure.", "r²SCAN": 0.598, "PBEsol": 0.594, "LAK": 0.595}, {"member": "Co in place of Si", "r²SCAN": 0.219, "PBEsol": 0.157, "LDA": 0.114}, {"member": "Co in place of Ti", "note": "The clean boundary has 0.982 fΩ m² in r²SCAN. In r²SCAN and PBEsol and LAK this cell or the clean one lacks the second, refined self-consistent run, so their difference is less sure.", "r²SCAN": 0.646, "PBEsol": 0.662, "LAK": 0.64}, {"member": "F as an interstitial", "note": "The clean boundary has 0.982 fΩ m² in r²SCAN. In r²SCAN and PBEsol and LAK this cell or the clean one lacks the second, refined self-consistent run, so their difference is less sure.", "r²SCAN": 0.125, "PBEsol": 0.144, "LAK": 0.128}, {"member": "H as an interstitial", "note": "The clean boundary has 0.982 fΩ m² in r²SCAN. In r²SCAN the guest hardly binds to this boundary, if at all, so it wouldn't gather there. Its site lies 3.7 Å from the plane, inside a grain. In r²SCAN and PBEsol and LAK this cell or the clean one lacks the second, refined self-consistent run, so their difference is less sure.", "r²SCAN": 0.1, "PBEsol": 0.104, "LAK": 0.103}, {"member": "Mn in place of Si", "r²SCAN": 0.234, "PBEsol": 0.203, "LDA": 0.202}, {"member": "Mn in place of Ti", "r²SCAN": 0.549, "PBEsol": 0.524, "LDA": 0.523}, {"member": "N as an interstitial", "note": "The clean boundary has 0.982 fΩ m² in r²SCAN. In r²SCAN and PBEsol and LAK this cell or the clean one lacks the second, refined self-consistent run, so their difference is less sure.", "r²SCAN": 0.215, "PBEsol": 0.235, "LAK": 0.205}, {"member": "O as an interstitial", "note": "The clean boundary has 0.982 fΩ m² in r²SCAN. In r²SCAN and PBEsol and LAK this cell or the clean one lacks the second, refined self-consistent run, so their difference is less sure.", "r²SCAN": 0.11, "PBEsol": 0.133, "LAK": 0.106}, {"member": "P in place of Si", "note": "The clean boundary has 0.982 fΩ m² in r²SCAN. In r²SCAN the guest hardly binds to this boundary, if at all, so it wouldn't gather there. Its site lies 0.0 Å from the plane. In r²SCAN and PBEsol and LAK this cell or the clean one lacks the second, refined self-consistent run, so their difference is less sure.", "r²SCAN": 0.104, "PBEsol": 0.106, "LAK": 0.107}, {"member": "P in place of Ti", "note": "The clean boundary has 0.982 fΩ m² in r²SCAN. In r²SCAN and PBEsol and LAK this cell or the clean one lacks the second, refined self-consistent run, so their difference is less sure.", "r²SCAN": 0.368, "PBEsol": 0.371, "LAK": 0.362}, {"member": "Ru in place of Si", "note": "The clean boundary has 0.982 fΩ m² in r²SCAN. In r²SCAN and PBEsol and LAK this cell or the clean one lacks the second, refined self-consistent run, so their difference is less sure.", "r²SCAN": 0.341, "PBEsol": 0.361, "LAK": 0.337}, {"member": "S in place of Si", "note": "The clean boundary has 0.982 fΩ m² in r²SCAN. In r²SCAN the guest hardly binds to this boundary, if at all, so it wouldn't gather there. Its site lies 0.0 Å from the plane. In r²SCAN and PBEsol and LAK this cell or the clean one lacks the second, refined self-consistent run, so their difference is less sure.", "r²SCAN": 0.228, "PBEsol": 0.233, "LAK": 0.236}, {"member": "S in place of Ti", "note": "The clean boundary has 0.982 fΩ m² in r²SCAN. In r²SCAN and PBEsol and LAK this cell or the clean one lacks the second, refined self-consistent run, so their difference is less sure.", "r²SCAN": 0.494, "PBEsol": 0.487, "LAK": 0.492}, {"member": "Si in place of Ti", "note": "The clean boundary has 0.982 fΩ m² in r²SCAN. In r²SCAN and PBEsol and LAK this cell or the clean one lacks the second, refined self-consistent run, so their difference is less sure.", "r²SCAN": 0.306, "PBEsol": 0.309, "LAK": 0.298}, {"member": "Ti in place of Si", "note": "The clean boundary has 0.982 fΩ m² in r²SCAN. In r²SCAN and PBEsol and LAK this cell or the clean one lacks the second, refined self-consistent run, so their difference is less sure.", "r²SCAN": 0.463, "PBEsol": 0.491, "LAK": 0.457}], "agreement": {"margin": 0.029, "PBEsol against r²SCAN": {"on_each_member's_sign": {"agree": 20, "disagree": 0, "too_close_to_tell": 3}, "on_each_pair's_order": {"agree": 222, "disagree": 1, "too_close_to_tell": 30}, "mean_difference": 0.00252, "mean_absolute_difference_as_percent_of_the_mean_size": 5.4, "mean_absolute_difference_in_changes_between_members_as_percent_of_their_mean_size": 9.4}, "LAK against r²SCAN": {"on_each_member's_sign": {"agree": 17, "disagree": 0, "too_close_to_tell": 3}, "on_each_pair's_order": {"agree": 173, "disagree": 0, "too_close_to_tell": 17}, "mean_difference": -0.0017, "mean_absolute_difference_as_percent_of_the_mean_size": 1.9, "mean_absolute_difference_in_changes_between_members_as_percent_of_their_mean_size": 2.7}, "LDA against r²SCAN": {"on_each_member's_sign": {"agree": 3, "disagree": 0}, "on_each_pair's_order": {"agree": 2, "disagree": 0, "too_close_to_tell": 1}, "mean_difference": -0.0543, "mean_absolute_difference_as_percent_of_the_mean_size": 16.3, "mean_absolute_difference_in_changes_between_members_as_percent_of_their_mean_size": 23.9}}}, {"quantity": "the added specific resistance at 2.49 guests per nm², in fΩ m²", "methods_and_checks": [{"for": ["Al in place of Si", "Al in place of Ti", "B as an interstitial", "B in place of Si", "C as an interstitial", "C in place of Si", "Cl in place of Si", "Cl in place of Ti", "Co in place of Ti", "F as an interstitial", "H as an interstitial", "N as an interstitial", "O as an interstitial", "P in place of Si", "P in place of Ti", "Ru in place of Si", "S in place of Si", "S in place of Ti", "Si in place of Ti", "Ti in place of Si"], "about": "Landauer transmission from plane-wave DFT, in r²SCAN, PBEsol and LAK (the meta-GGA of Lebeda, Aschebrock and Kümmel), across one flat, ordered boundary that r²SCAN relaxed from potentials' proposals. The resistance leaves out the perfect crystals' ballistic one. We found no usable measurement of what a known amount of an impurity adds to a boundary's resistance. On elemental metals' clean boundaries this method missed its lab check, as in earlier studies, since real polycrystals resisted up to several times as much. The guests are an ordered array, relaxed from the lowest site that a dilute search found."}, {"for": ["Co in place of Si", "Mn in place of Si", "Mn in place of Ti"], "about": "The resistance leaves out the perfect crystals' ballistic one. We found no usable measurement of what a known amount of an impurity adds to a boundary's resistance. On elemental metals' clean boundaries this method missed its lab check, as in earlier studies, since real polycrystals resisted up to several times as much. The guests are an ordered array, relaxed from the lowest site that a dilute search found."}], "members": [{"member": "Al in place of Si", "note": "The clean boundary has 0.982 fΩ m² in r²SCAN. In r²SCAN and PBEsol and LAK this cell or the clean one lacks the second, refined self-consistent run, so their difference is less sure.", "r²SCAN": 0.0, "PBEsol": -0.003, "LAK": -0.005}, {"member": "Al in place of Ti", "note": "The clean boundary has 0.982 fΩ m² in r²SCAN. In r²SCAN and PBEsol and LAK this cell or the clean one lacks the second, refined self-consistent run, so their difference is less sure.", "r²SCAN": 0.353, "PBEsol": 0.404, "LAK": 0.343}, {"member": "B as an interstitial", "note": "The clean boundary has 0.982 fΩ m² in r²SCAN. In r²SCAN the guest hardly binds to this boundary, if at all, so it wouldn't gather there. Its site lies 3.5 Å from the plane, inside a grain. In r²SCAN and PBEsol and LAK this cell or the clean one lacks the second, refined self-consistent run, so their difference is less sure.", "r²SCAN": 0.651, "PBEsol": 0.657, "LAK": 0.65}, {"member": "B in place of Si", "note": "The clean boundary has 0.982 fΩ m² in r²SCAN. In r²SCAN and PBEsol and LAK this cell or the clean one lacks the second, refined self-consistent run, so their difference is less sure.", "r²SCAN": -0.038, "PBEsol": -0.041, "LAK": -0.038}, {"member": "C as an interstitial", "note": "The clean boundary has 0.982 fΩ m² in r²SCAN. In r²SCAN and PBEsol and LAK this cell or the clean one lacks the second, refined self-consistent run, so their difference is less sure.", "r²SCAN": 0.436, "PBEsol": 0.468, "LAK": 0.426}, {"member": "C in place of Si", "note": "The clean boundary has 0.982 fΩ m² in r²SCAN. In r²SCAN and PBEsol and LAK this cell or the clean one lacks the second, refined self-consistent run, so their difference is less sure.", "r²SCAN": 0.29, "PBEsol": 0.262, "LAK": 0.3}, {"member": "Cl in place of Si", "note": "The clean boundary has 0.982 fΩ m² in r²SCAN. In r²SCAN the guest hardly binds to this boundary, if at all, so it wouldn't gather there. Its site lies 0.0 Å from the plane. In r²SCAN and PBEsol and LAK this cell or the clean one lacks the second, refined self-consistent run, so their difference is less sure.", "r²SCAN": 0.178, "PBEsol": 0.171, "LAK": 0.203}, {"member": "Cl in place of Ti", "note": "The clean boundary has 0.982 fΩ m² in r²SCAN. In r²SCAN and PBEsol and LAK this cell or the clean one lacks the second, refined self-consistent run, so their difference is less sure.", "r²SCAN": 1.18, "PBEsol": 1.11, "LAK": 1.2}, {"member": "Co in place of Si", "r²SCAN": 0.321, "PBEsol": 0.121, "LDA": 0.075}, {"member": "Co in place of Ti", "note": "The clean boundary has 0.982 fΩ m² in r²SCAN. In r²SCAN and PBEsol and LAK this cell or the clean one lacks the second, refined self-consistent run, so their difference is less sure.", "r²SCAN": 1.57, "PBEsol": 1.56, "LAK": 1.56}, {"member": "F as an interstitial", "note": "The clean boundary has 0.982 fΩ m² in r²SCAN. In r²SCAN and PBEsol and LAK this cell or the clean one lacks the second, refined self-consistent run, so their difference is less sure.", "r²SCAN": 0.533, "PBEsol": 0.551, "LAK": 0.529}, {"member": "H as an interstitial", "note": "The clean boundary has 0.982 fΩ m² in r²SCAN. In r²SCAN the guest hardly binds to this boundary, if at all, so it wouldn't gather there. Its site lies 3.7 Å from the plane, inside a grain. In r²SCAN and PBEsol and LAK this cell or the clean one lacks the second, refined self-consistent run, so their difference is less sure.", "r²SCAN": 0.21, "PBEsol": 0.219, "LAK": 0.213}, {"member": "Mn in place of Si", "r²SCAN": 0.295, "PBEsol": 0.228, "LDA": 0.241}, {"member": "Mn in place of Ti", "r²SCAN": 1.21, "PBEsol": 1.23, "LDA": 1.13}, {"member": "N as an interstitial", "note": "The clean boundary has 0.982 fΩ m² in r²SCAN. In r²SCAN and PBEsol and LAK this cell or the clean one lacks the second, refined self-consistent run, so their difference is less sure.", "r²SCAN": 0.442, "PBEsol": 0.483, "LAK": 0.424}, {"member": "O as an interstitial", "note": "The clean boundary has 0.982 fΩ m² in r²SCAN. In r²SCAN and PBEsol and LAK this cell or the clean one lacks the second, refined self-consistent run, so their difference is less sure.", "r²SCAN": 0.344, "PBEsol": 0.363, "LAK": 0.335}, {"member": "P in place of Si", "note": "The clean boundary has 0.982 fΩ m² in r²SCAN. In r²SCAN the guest hardly binds to this boundary, if at all, so it wouldn't gather there. Its site lies 0.0 Å from the plane. In r²SCAN and PBEsol and LAK this cell or the clean one lacks the second, refined self-consistent run, so their difference is less sure.", "r²SCAN": 0.199, "PBEsol": 0.2, "LAK": 0.203}, {"member": "P in place of Ti", "note": "The clean boundary has 0.982 fΩ m² in r²SCAN. From its start at the searched site the grains slid by 0.1 Å, and neighbours' distances changed by up to 1.2 Å. So the boundary has changed its form, and the added resistance includes that. In r²SCAN and PBEsol and LAK this cell or the clean one lacks the second, refined self-consistent run, so their difference is less sure.", "r²SCAN": 0.172, "PBEsol": 0.174, "LAK": 0.178}, {"member": "Ru in place of Si", "note": "The clean boundary has 0.982 fΩ m² in r²SCAN. In r²SCAN and PBEsol and LAK this cell or the clean one lacks the second, refined self-consistent run, so their difference is less sure.", "r²SCAN": 0.707, "PBEsol": 0.73, "LAK": 0.703}, {"member": "S in place of Si", "note": "The clean boundary has 0.982 fΩ m² in r²SCAN. In r²SCAN the guest hardly binds to this boundary, if at all, so it wouldn't gather there. Its site lies 0.0 Å from the plane. In r²SCAN and PBEsol and LAK this cell or the clean one lacks the second, refined self-consistent run, so their difference is less sure.", "r²SCAN": 0.406, "PBEsol": 0.407, "LAK": 0.414}, {"member": "S in place of Ti", "note": "The clean boundary has 0.982 fΩ m² in r²SCAN. From its start at the searched site the grains slid by 0.1 Å, and neighbours' distances changed by up to 0.9 Å. So the boundary has changed its form, and the added resistance includes that. In r²SCAN and PBEsol and LAK this cell or the clean one lacks the second, refined self-consistent run, so their difference is less sure.", "r²SCAN": 0.457, "PBEsol": 0.452, "LAK": 0.473}, {"member": "Si in place of Ti", "note": "The clean boundary has 0.982 fΩ m² in r²SCAN. In r²SCAN and PBEsol and LAK this cell or the clean one lacks the second, refined self-consistent run, so their difference is less sure.", "r²SCAN": 0.348, "PBEsol": 0.354, "LAK": 0.359}, {"member": "Ti in place of Si", "note": "The clean boundary has 0.982 fΩ m² in r²SCAN. In r²SCAN and PBEsol and LAK this cell or the clean one lacks the second, refined self-consistent run, so their difference is less sure.", "r²SCAN": 1.34, "PBEsol": 1.33, "LAK": 1.34}], "agreement": {"margin": 0.029, "PBEsol against r²SCAN": {"on_each_member's_sign": {"agree": 22, "disagree": 0, "too_close_to_tell": 1}, "on_each_pair's_order": {"agree": 231, "disagree": 5, "too_close_to_tell": 17}, "mean_difference": -0.00757, "mean_absolute_difference_as_percent_of_the_mean_size": 5.4, "mean_absolute_difference_in_changes_between_members_as_percent_of_their_mean_size": 10.1}, "LAK against r²SCAN": {"on_each_member's_sign": {"agree": 19, "disagree": 0, "too_close_to_tell": 1}, "on_each_pair's_order": {"agree": 177, "disagree": 0, "too_close_to_tell": 13}, "mean_difference": 0.0016, "mean_absolute_difference_as_percent_of_the_mean_size": 1.8, "mean_absolute_difference_in_changes_between_members_as_percent_of_their_mean_size": 2.9}, "LDA against r²SCAN": {"on_each_member's_sign": {"agree": 3, "disagree": 0}, "on_each_pair's_order": {"agree": 2, "disagree": 0, "too_close_to_tell": 1}, "mean_difference": -0.127, "mean_absolute_difference_as_percent_of_the_mean_size": 20.8, "mean_absolute_difference_in_changes_between_members_as_percent_of_their_mean_size": 21.0}}}]}